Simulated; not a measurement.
{"material": "amorphous Al₀.₆Ta₀.₄O₁.₆₃N₀.₁₈ on monolayer MoTe₂", "family": "amorphous insulators on monolayer channels", "design": {"channel": "MoTe2", "host": "Al", "guest": "Ta", "share": 0.4, "nitrogen": 0.1}, "what": "one periodic stack of amorphous Al₀.₆Ta₀.₄O₁.₆₃N₀.₁₈ and monolayer MoTe₂, with two interfaces", "formula": "Al33Mo12Ta22H8N11O92Te24", "method": "A stack is periodic, with one perfect trigonal prismatic sheet of 12 formula units between the two faces of a film of the insulator. The film was melted and quenched alone by the learned potential PET-MAD, with every mass set to 25 u, and four hydrogens on each face, which extra anions balance (two H₂O in an oxide). Restraints kept it within 21 Å, the anions apart, and each hydrogen on an anion near its face. That potential, with D3's dispersion, laid the sheet on the film and set the stack's height. Then r²SCAN+rVV10 relaxed its atoms for up to about eight steps at Γ, and r²SCAN at one other k-point lined up the sheet and the film's middle by the potentials at their atoms. The insulator's edges are medians over 6 cells of the glass alone, which PET-MAD quenched and r²SCAN relaxed. They are from PBE0 with 1/ε∞ of exact exchange, in one snapshot of PET-MAD's zero-point and 300 K vibrations. The sheet is cut from the 2H crystal, as r²SCAN+rVV10 relaxes that. Its edges are the free sheet's in HSE06, each moved as spin–orbit coupling moves r²SCAN's. The code is our DFT code, but for the crystal, the spin–orbit shifts and the glass's ε∞, which are VASP's.", "check_against_measurements": {"summary": "This method failed its check, against 20 barriers for holes by photoemission on MoS₂ and WS₂ of one or more layers. A change of insulator was 1.31 eV off (root mean square), where 0.5 was allowed and predicting no change gives 1.28. The values were 1.0 eV off, and the worst, one each of TiO₂ and ZnO, 2.5 eV. Three changes of channel on silica were 0.95 eV off, against 0.57. Six conduction edges by internal photoemission were from 0.4 eV too low to 1.4 eV too high. These figures are from before hydrogen was tethered to the anions in the melt. The channel's gap, which the barrier for electrons subtracts, is unchecked, as are the density, the permittivity and the bonds.", "properties": {}}, "caveats": ["The barriers rest on the dipoles of the film's faces, which the potential and the assumed amount of hydrogen set, and the standard errors leave that out. The potential feels no long-range field, and nothing keeps a film unpolarised. So a stack's barriers are for the film's middle, between faces whose own can differ by 2 eV. An insulator that is grown on a sheet may meet it quite differently, and its screening of the sheet's gap isn't included.", "A stack has a gap if r²SCAN gives it over 0.3 eV at its one k-point. The others are averaged in, and the mean is unsound if they are the majority.", "By our own rule, a cell is partly crystallised if its cations' strongest Bragg peak is over half a perfect crystal's. Glassy ones have 0.15 to 0.4 of it, and some lie between.", "The hybrid's gaps of these glasses can miss those of real films by about 2 eV either way. Silica's is 9.9 eV against a measured 8.9 (Afanas'ev and Stesmans, 2000).", "The quick quench leaves defects in some films, such as molecules of water, or silicon with under four anions."], "this_stack": {"electron_barrier_ev": 1.243, "hole_barrier_ev": 2.813, "r2scan_gap_at_one_k_point_ev": 1.52}, "mean_of_all_stacks": {"electron_barrier_ev": 0.937, "hole_barrier_ev": 3.118, "percent_with_a_gap": 100.0}, "partly_crystallised": false, "strongest_bragg_peak_of_the_cations": 0.23, "closest_pair_across_without_hydrogen": {"atoms": "Te–O", "angstrom": 3.0}, "hydrogens_on_no_anion": 0, "oxygens_with_two_or_more_hydrogens": 0, "quench_ps": 14.4, "structure_from_learned_potential": {"lattice_angstrom": [[12.271, 0.0, 0.0], [-6.135, 10.627, 0.0], [0.0, 0.0, 26.91]], "sites_fractional": [["Mo", 0.1503, 0.682, 0.0617], ["Te", 0.814, 0.349, 0.9938], ["Te", 0.8156, 0.3481, 0.1274], ["Mo", 0.3147, 0.0155, 0.0611], ["Te", 0.9833, 0.6833, 0.9964], ["Te", 0.9827, 0.6818, 0.1284], ["Mo", 0.1468, 0.1807, 0.0606], ["Te", 0.816, 0.848, 0.995], ["Te", 0.8151, 0.8499, 0.1283], ["Mo", 0.3143, 0.515, 0.0609], ["Te", 0.9812, 0.1816, 0.9932], ["Te", 0.98, 0.1832, 0.1258], ["Mo", 0.4823, 0.8496, 0.0608], ["Te", 0.1502, 0.5165, 0.9938], ["Te", 0.1473, 0.5133, 0.1276], ["Mo", 0.4829, 0.3485, 0.061], ["Te", 0.1473, 0.0144, 0.9943], ["Te", 0.1494, 0.0169, 0.1286], ["Mo", 0.6489, 0.682, 0.0614], ["Te", 0.3149, 0.3479, 0.9943], ["Te", 0.3146, 0.3469, 0.1266], ["Mo", 0.8143, 0.0152, 0.0605], ["Te", 0.4817, 0.6815, 0.9947], ["Te", 0.4813, 0.6828, 0.1271], ["Mo", 0.6486, 0.1815, 0.0608], ["Te", 0.3154, 0.8485, 0.9942], ["Te", 0.3165, 0.8501, 0.1278], ["Mo", 0.8146, 0.5152, 0.0618], ["Te", 0.4816, 0.1812, 0.9942], ["Te", 0.4822, 0.1815, 0.1277], ["Mo", 0.9829, 0.8501, 0.0624], ["Te", 0.6483, 0.5153, 0.9947], ["Te", 0.6479, 0.5152, 0.1285], ["Mo", 0.9816, 0.3496, 0.0596], ["Te", 0.6485, 0.0149, 0.9935], ["Te", 0.649, 0.0157, 0.1277], ["O", 0.304, 0.6311, 0.6863], ["Ta", 0.6611, 0.1513, 0.8076], ["Ta", 0.4595, 0.6331, 0.4898], ["Al", 0.9739, 0.6758, 0.8664], ["Al", 0.3488, 0.5807, 0.2619], ["O", 0.784, 0.3904, 0.3946], ["O", 0.0594, 0.6211, 0.4916], ["Al", 0.755, 0.7472, 0.8589], ["Al", 0.1999, 0.1832, 0.3684], ["O", 0.6282, 0.9631, 0.6575], ["Ta", 0.2618, 0.2572, 0.7638], ["O", 0.9418, 0.1623, 0.6751], ["Ta", 0.2851, 0.7846, 0.274], ["Al", 0.6008, 0.182, 0.5274], ["Al", 0.9143, 0.3036, 0.5264], ["Ta", 0.5664, 0.8211, 0.606], ["Ta", 0.69, 0.7343, 0.734], ["O", 0.0094, 0.8881, 0.7772], ["O", 0.5025, 0.8009, 0.4748], ["O", 0.7767, 0.316, 0.8369], ["O", 0.2762, 0.893, 0.5243], ["O", 0.0164, 0.3322, 0.8585], ["Ta", 0.7913, 0.2655, 0.3573], ["Al", 0.2928, 0.8547, 0.5841], ["N", 0.603, 0.6056, 0.467], ["Ta", 0.1091, 0.0684, 0.4759], ["Al", 0.1174, 0.5257, 0.4676], ["O", 0.2676, 0.5528, 0.4901], ["O", 0.1467, 0.5751, 0.4026], ["O", 0.1994, 0.389, 0.408], ["O", 0.1501, 0.3093, 0.613], ["Al", 0.0925, 0.8587, 0.7294], ["O", 0.2134, 0.1048, 0.7998], ["N", 0.4973, 0.6563, 0.5605], ["O", 0.7007, 0.9283, 0.5666], ["O", 0.4295, 0.3238, 0.7485], ["O", 0.9339, 0.7, 0.5339], ["Ta", 0.59, 0.9689, 0.4437], ["O", 0.7969, 0.8301, 0.5032], ["Al", 0.3665, 0.0364, 0.4984], ["Al", 0.8884, 0.4288, 0.6605], ["O", 0.5572, 0.8789, 0.3816], ["N", 0.0353, 0.4321, 0.6703], ["O", 0.2805, 0.1733, 0.2732], ["O", 0.7486, 0.1375, 0.7508], ["O", 0.5175, 0.0439, 0.487], ["Ta", 0.4998, 0.4558, 0.4165], ["O", 0.9772, 0.0627, 0.5204], ["O", 0.5945, 0.7121, 0.6493], ["Al", 0.9727, 0.7256, 0.3014], ["Ta", 0.1895, 0.0279, 0.6495], ["O", 0.6273, 0.7123, 0.895], ["O", 0.4203, 0.8296, 0.598], ["O", 0.0028, 0.5553, 0.8909], ["O", 0.9133, 0.5796, 0.8133], ["O", 0.2702, 0.0603, 0.4549], ["O", 0.0455, 0.8905, 0.6714], ["O", 0.4717, 0.1579, 0.321], ["O", 0.1509, 0.7105, 0.5954], ["O", 0.6151, 0.7104, 0.3274], ["O", 0.8283, 0.666, 0.8887], ["O", 0.1258, 0.081, 0.5985], ["Al", 0.2477, 0.3261, 0.6615], ["Al", 0.0382, 0.2631, 0.4154], ["O", 0.0383, 0.8819, 0.2845], ["Al", 0.798, 0.5397, 0.3945], ["O", 0.3717, 0.3091, 0.3679], ["O", 0.0704, 0.1123, 0.8747], ["O", 0.4511, 0.8988, 0.2993], ["O", 0.9455, 0.2152, 0.5726], ["O", 0.237, 0.3299, 0.8202], ["O", 0.2734, 0.9276, 0.255], ["O", 0.7861, 0.2687, 0.6491], ["Ta", 0.5407, 0.5472, 0.6016], ["Al", 0.0877, 0.1843, 0.5651], ["O", 0.0735, 0.1557, 0.2208], ["O", 0.5045, 0.6087, 0.2446], ["O", 0.6818, 0.1445, 0.3092], ["O", 0.4671, 0.4076, 0.5623], ["Al", 0.5067, 0.4411, 0.7028], ["O", 0.2322, 0.1852, 0.6879], ["N", 0.2063, 0.3672, 0.7227], ["O", 0.3802, 0.4385, 0.4757], ["O", 0.8372, 0.4907, 0.7101], ["N", 0.6454, 0.5205, 0.3713], ["Al", 0.0938, 0.67, 0.3718], ["O", 0.7585, 0.2626, 0.5154], ["Ta", 0.8753, 0.094, 0.7352], ["N", 0.1273, 0.71, 0.3067], ["Al", 0.2136, 0.3773, 0.4799], ["O", 0.4061, 0.439, 0.6541], ["N", 0.0821, 0.1369, 0.4191], ["O", 0.5111, 0.344, 0.4567], ["O", 0.3015, 0.6753, 0.2274], ["Ta", 0.0698, 0.9771, 0.8356], ["Al", 0.2666, 0.5392, 0.3798], ["N", 0.2172, 0.2371, 0.5143], ["O", 0.8885, 0.3817, 0.3058], ["Al", 0.18, 0.243, 0.2665], ["O", 0.5139, 0.121, 0.691], ["Ta", 0.6401, 0.5799, 0.3038], ["O", 0.7456, 0.018, 0.4694], ["O", 0.1324, 0.2368, 0.3257], ["Al", 0.9591, 0.5781, 0.7527], ["Al", 0.0004, 0.291, 0.6316], ["Al", 0.0221, 0.7436, 0.4695], ["O", 0.9805, 0.4458, 0.5626], ["O", 0.2494, 0.9908, 0.7218], ["N", 0.0925, 0.847, 0.8692], ["O", 0.4292, 0.5997, 0.4049], ["O", 0.9344, 0.6363, 0.36], ["Al", 0.0816, 0.2385, 0.8413], ["O", 0.6239, 0.4771, 0.6568], ["O", 0.3879, 0.9668, 0.3923], ["Al", 0.4032, 0.0317, 0.7379], ["O", 0.4988, 0.1119, 0.7909], ["O", 0.2712, 0.6153, 0.7802], ["O", 0.6528, 0.0406, 0.85], ["Al", 0.8116, 0.9742, 0.5188], ["O", 0.7418, 0.7223, 0.7966], ["O", 0.5539, 0.5722, 0.7374], ["Ta", 0.758, 0.6694, 0.5041], ["O", 0.64, 0.1177, 0.3992], ["O", 0.8051, 0.6451, 0.2823], ["Al", 0.196, 0.9979, 0.2876], ["O", 0.9065, 0.2269, 0.3813], ["O", 0.8054, 0.9264, 0.7282], ["O", 0.2116, 0.0394, 0.3546], ["N", 0.0384, 0.3471, 0.4765], ["O", 0.0347, 0.8928, 0.4712], ["Al", 0.786, 0.5725, 0.667], ["O", 0.8495, 0.6339, 0.4499], ["O", 0.5772, 0.1139, 0.5869], ["O", 0.8014, 0.7035, 0.6959], ["Ta", 0.3939, 0.7377, 0.7402], ["Ta", 0.9508, 0.4337, 0.8402], ["Al", 0.4952, 0.7252, 0.3563], ["Ta", 0.5175, 0.042, 0.3411], ["Al", 0.2421, 0.9574, 0.4027], ["O", 0.3911, 0.8842, 0.7424], ["O", 0.2658, 0.4103, 0.2456], ["O", 0.2909, 0.9738, 0.6206], ["O", 0.8787, 0.5462, 0.6214], ["Ta", 0.0025, 0.6072, 0.5654], ["O", 0.5256, 0.4127, 0.2824], ["Al", 0.4002, 0.3031, 0.5119], ["O", 0.5602, 0.786, 0.7507], ["O", 0.8819, 0.9047, 0.8603], ["O", 0.0182, 0.4692, 0.7727], ["O", 0.0799, 0.7138, 0.732], ["N", 0.3375, 0.6358, 0.3236], ["O", 0.0022, 0.1564, 0.7838], ["Ta", 0.1622, 0.4927, 0.7221], ["O", 0.7026, 0.6097, 0.5706], ["Ta", 0.6305, 0.116, 0.6494], ["Al", 0.4229, 0.2674, 0.3099], ["O", 0.1325, 0.7945, 0.4152], ["O", 0.4521, 0.1883, 0.5268], ["H", 0.8992, 0.3549, 0.2735], ["H", 0.0087, 0.0731, 0.2307], ["H", 0.2984, 0.4084, 0.2127], ["H", 0.5555, 0.6969, 0.2368], ["H", 0.5566, 0.7145, 0.8811], ["H", 0.1528, 0.868, 0.8983], ["H", 0.7696, 0.5924, 0.9074], ["H", 0.8845, 0.9672, 0.8828]]}, "structure_after_r2scan": {"lattice_angstrom": [[12.271, 0.0, 0.0], [-6.135, 10.627, 0.0], [0.0, 0.0, 26.91]], "sites_fractional": [["Mo", 0.1395, 0.6821, 0.0609], ["Te", 0.8018, 0.3499, 0.9925], ["Te", 0.8039, 0.3497, 0.1266], ["Mo", 0.3016, 0.0169, 0.0606], ["Te", 0.9728, 0.6855, 0.9964], ["Te", 0.9709, 0.683, 0.1274], ["Mo", 0.135, 0.181, 0.06], ["Te", 0.8053, 0.8507, 0.9938], ["Te", 0.8025, 0.8511, 0.1271], ["Mo", 0.3016, 0.5163, 0.0603], ["Te", 0.9692, 0.1832, 0.9927], ["Te", 0.967, 0.1847, 0.125], ["Mo", 0.4712, 0.8531, 0.0599], ["Te", 0.1393, 0.5184, 0.9923], ["Te", 0.135, 0.5141, 0.1276], ["Mo", 0.4717, 0.3507, 0.0599], ["Te", 0.1364, 0.0165, 0.9933], ["Te", 0.1375, 0.0183, 0.1286], ["Mo", 0.6378, 0.6829, 0.0597], ["Te", 0.3023, 0.3493, 0.9934], ["Te", 0.3031, 0.3484, 0.1255], ["Mo", 0.8004, 0.0163, 0.0593], ["Te", 0.4692, 0.6836, 0.9938], ["Te", 0.4711, 0.6851, 0.1256], ["Mo", 0.6369, 0.1824, 0.0599], ["Te", 0.303, 0.8505, 0.9936], ["Te", 0.3045, 0.8515, 0.1272], ["Mo", 0.8017, 0.5155, 0.0604], ["Te", 0.4693, 0.1825, 0.9934], ["Te", 0.4707, 0.1836, 0.127], ["Mo", 0.9723, 0.8534, 0.0615], ["Te", 0.6367, 0.5165, 0.9931], ["Te", 0.6368, 0.517, 0.1274], ["Mo", 0.9705, 0.3528, 0.0585], ["Te", 0.6359, 0.017, 0.9919], ["Te", 0.6367, 0.0173, 0.1274], ["O", 0.308, 0.6262, 0.6854], ["Ta", 0.6643, 0.1489, 0.8057], ["Ta", 0.4632, 0.6321, 0.4908], ["Al", 0.9685, 0.6737, 0.869], ["Al", 0.353, 0.5814, 0.2622], ["O", 0.7867, 0.3899, 0.3969], ["O", 0.0638, 0.6206, 0.492], ["Al", 0.7488, 0.7446, 0.8564], ["Al", 0.2026, 0.181, 0.3682], ["O", 0.6322, 0.9642, 0.6577], ["Ta", 0.2648, 0.2558, 0.764], ["O", 0.9481, 0.1625, 0.6746], ["Ta", 0.2876, 0.7846, 0.2742], ["Al", 0.6055, 0.1808, 0.5287], ["Al", 0.9196, 0.3032, 0.5266], ["Ta", 0.5706, 0.822, 0.6061], ["Ta", 0.6923, 0.7338, 0.7322], ["O", 0.0104, 0.8834, 0.7768], ["O", 0.5077, 0.8001, 0.4754], ["O", 0.7791, 0.3142, 0.834], ["O", 0.2803, 0.8935, 0.5247], ["O", 0.0207, 0.3366, 0.858], ["Ta", 0.7934, 0.2649, 0.3594], ["Al", 0.2971, 0.8553, 0.5847], ["N", 0.6063, 0.6048, 0.468], ["Ta", 0.1123, 0.0671, 0.4763], ["Al", 0.1217, 0.5247, 0.4681], ["O", 0.2722, 0.5522, 0.4906], ["O", 0.1515, 0.5744, 0.4032], ["O", 0.2052, 0.3892, 0.4086], ["O", 0.1561, 0.3103, 0.6127], ["Al", 0.0957, 0.8584, 0.7292], ["O", 0.2104, 0.1023, 0.7992], ["N", 0.5013, 0.6555, 0.5614], ["O", 0.7047, 0.9293, 0.5666], ["O", 0.4333, 0.3229, 0.7493], ["O", 0.9395, 0.7003, 0.5346], ["Ta", 0.5947, 0.9677, 0.4446], ["O", 0.7997, 0.8279, 0.5052], ["Al", 0.3724, 0.0365, 0.4984], ["Al", 0.893, 0.4293, 0.6609], ["O", 0.5607, 0.8796, 0.3821], ["N", 0.0401, 0.4321, 0.6703], ["O", 0.2802, 0.1723, 0.2751], ["O", 0.7476, 0.1364, 0.7466], ["O", 0.5231, 0.0422, 0.4887], ["Ta", 0.5022, 0.4556, 0.4161], ["O", 0.9811, 0.0618, 0.5207], ["O", 0.5987, 0.714, 0.6498], ["Al", 0.976, 0.725, 0.3028], ["Ta", 0.1939, 0.0287, 0.6499], ["O", 0.6194, 0.7094, 0.8906], ["O", 0.4243, 0.8301, 0.5983], ["O", 0.9915, 0.5493, 0.8933], ["O", 0.9224, 0.5854, 0.8132], ["O", 0.2743, 0.0603, 0.4558], ["O", 0.0494, 0.8914, 0.6711], ["O", 0.473, 0.1568, 0.3219], ["O", 0.1561, 0.7106, 0.5963], ["O", 0.6204, 0.7098, 0.3294], ["O", 0.8194, 0.662, 0.8863], ["O", 0.1298, 0.0808, 0.5986], ["Al", 0.2522, 0.3276, 0.6618], ["Al", 0.0436, 0.2633, 0.4151], ["O", 0.0395, 0.881, 0.2864], ["Al", 0.8003, 0.5391, 0.395], ["O", 0.374, 0.3081, 0.3682], ["O", 0.0692, 0.1114, 0.8732], ["O", 0.4525, 0.8979, 0.3007], ["O", 0.951, 0.2151, 0.5726], ["O", 0.2379, 0.3287, 0.8195], ["O", 0.2753, 0.9273, 0.256], ["O", 0.7906, 0.2699, 0.6488], ["Ta", 0.545, 0.5456, 0.6021], ["Al", 0.0929, 0.1847, 0.5653], ["O", 0.0726, 0.1591, 0.2222], ["O", 0.5094, 0.6086, 0.2459], ["O", 0.6836, 0.1434, 0.3111], ["O", 0.4727, 0.4076, 0.5622], ["Al", 0.5107, 0.4396, 0.7035], ["O", 0.2374, 0.1871, 0.6878], ["N", 0.2099, 0.3668, 0.723], ["O", 0.3847, 0.4381, 0.4767], ["O", 0.8424, 0.4923, 0.7102], ["N", 0.648, 0.5196, 0.372], ["Al", 0.0976, 0.6689, 0.3727], ["O", 0.7632, 0.2622, 0.5167], ["Ta", 0.8757, 0.093, 0.7337], ["N", 0.1314, 0.711, 0.3079], ["Al", 0.2184, 0.3765, 0.4801], ["O", 0.4111, 0.4387, 0.6543], ["N", 0.0866, 0.1366, 0.4197], ["O", 0.5143, 0.3441, 0.4563], ["O", 0.304, 0.6753, 0.2282], ["Ta", 0.0645, 0.9742, 0.8354], ["Al", 0.2711, 0.539, 0.38], ["N", 0.2218, 0.236, 0.5145], ["O", 0.8864, 0.3806, 0.3071], ["Al", 0.1802, 0.2435, 0.2675], ["O", 0.5174, 0.1243, 0.6914], ["Ta", 0.6434, 0.5804, 0.3037], ["O", 0.7515, 0.0167, 0.469], ["O", 0.1334, 0.2363, 0.3272], ["Al", 0.9651, 0.5801, 0.7528], ["Al", 0.006, 0.2914, 0.6317], ["Al", 0.0242, 0.7421, 0.4701], ["O", 0.9866, 0.4457, 0.5626], ["O", 0.2521, 0.9917, 0.722], ["N", 0.0861, 0.8463, 0.8708], ["O", 0.4334, 0.5988, 0.4053], ["O", 0.938, 0.635, 0.3612], ["Al", 0.0813, 0.2393, 0.8405], ["O", 0.6278, 0.475, 0.6576], ["O", 0.3933, 0.9685, 0.3948], ["Al", 0.406, 0.0305, 0.7374], ["O", 0.4991, 0.1049, 0.7911], ["O", 0.2748, 0.6183, 0.7791], ["O", 0.6644, 0.0392, 0.8462], ["Al", 0.8155, 0.9729, 0.519], ["O", 0.7455, 0.7193, 0.794], ["O", 0.5536, 0.5725, 0.7363], ["Ta", 0.7611, 0.6674, 0.5053], ["O", 0.6434, 0.118, 0.4007], ["O", 0.8086, 0.643, 0.2837], ["Al", 0.1969, 0.9967, 0.2883], ["O", 0.9108, 0.2275, 0.3819], ["O", 0.8085, 0.9255, 0.7276], ["O", 0.2139, 0.0373, 0.3557], ["N", 0.0432, 0.3465, 0.4766], ["O", 0.0371, 0.8917, 0.4709], ["Al", 0.7903, 0.5721, 0.6664], ["O", 0.8519, 0.6321, 0.4508], ["O", 0.5801, 0.1133, 0.5883], ["O", 0.8037, 0.7036, 0.6937], ["Ta", 0.3981, 0.7371, 0.7383], ["Ta", 0.951, 0.435, 0.8407], ["Al", 0.5003, 0.7257, 0.3569], ["Ta", 0.52, 0.0418, 0.342], ["Al", 0.2456, 0.9564, 0.4035], ["O", 0.3921, 0.882, 0.7375], ["O", 0.27, 0.4108, 0.2475], ["O", 0.2958, 0.9748, 0.621], ["O", 0.8828, 0.5451, 0.6211], ["Ta", 0.0087, 0.6074, 0.5656], ["O", 0.5285, 0.4125, 0.2836], ["Al", 0.4052, 0.3035, 0.5115], ["O", 0.5642, 0.7865, 0.7511], ["O", 0.8755, 0.9039, 0.8565], ["O", 0.0225, 0.4714, 0.7725], ["O", 0.0849, 0.714, 0.7297], ["N", 0.3427, 0.6369, 0.3242], ["O", 0.9988, 0.1574, 0.7835], ["Ta", 0.1653, 0.4919, 0.7225], ["O", 0.7088, 0.6082, 0.5725], ["Ta", 0.6347, 0.1175, 0.6509], ["Al", 0.4251, 0.2668, 0.31], ["O", 0.1366, 0.7937, 0.4162], ["O", 0.4581, 0.1886, 0.5267], ["H", 0.8916, 0.3554, 0.2738], ["H", 0.0018, 0.0799, 0.232], ["H", 0.2985, 0.4071, 0.2137], ["H", 0.5602, 0.6933, 0.2333], ["H", 0.5478, 0.7124, 0.8782], ["H", 0.1342, 0.8735, 0.9037], ["H", 0.7637, 0.5991, 0.9101], ["H", 0.877, 0.9631, 0.8806]]}, "definitions": "The barrier for holes is the channel's valence edge less the insulator's, and that for electrons is the insulator's conduction edge less the channel's. By our own rule, the glass's valence edge passes over one filled level for every 20 anions, which in oxides usually puts it 0.2 to 0.7 eV under the highest, and with nitrogen can put it further. Its conduction edge passes over up to as many empty levels that are spread over fewer than ten atoms.", "run_times": ["r²SCAN and HSE06 on the channel in our DFT code, 2 runs (3 to 12 atoms): 17 to 235 s each on 16 vCPUs (AMD EPYC, Intel Xeon).", "melt, quench and vibrations of the glass with PET-MAD, 6 runs (112 atoms): 1,071 to 1,195 s each on 4 vCPUs (Intel Xeon).", "r²SCAN relaxation of the glass in our DFT code, 6 runs (112 atoms): 168 to 369 s each on 16 vCPUs (AMD EPYC, Intel Xeon).", "levels of the glass in our DFT code, once with HSE06 and twice with dielectric-dependent PBE0, 6 runs (112 atoms): 182 to 324 s each on 16 vCPUs (AMD EPYC).", "melt and quench of the film with PET-MAD, 16 runs (166 atoms): 1,031 to 3,169 s each on 4 vCPUs (AMD EPYC, Intel Xeon).", "relaxation of the sheet on the film with PET-MAD and D3, 16 runs (202 atoms): 475 to 1,408 s each on 4 vCPUs (AMD EPYC, Intel Xeon).", "r²SCAN+rVV10 relaxation of the stack in our DFT code, 16 runs (202 atoms): 98 to 192 s each on 16 vCPUs (AMD EPYC, Intel Xeon)."]}